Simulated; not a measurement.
{"title": "The resistivity that dilute Cu adds to NiAl", "method": "Plane-wave PAW DFT in our DFT code, at 570 eV with a Fermi–Dirac smearing of 0.1 eV. In a small cell of 64 sites, r²SCAN relaxed each defect from one or more shaken starts with no symmetry, and the lowest end was searched for lower electronic and magnetic states in each functional but LAK, which is run without spin, and only where r²SCAN finds no moment. A moment that gains under 0.01 eV is dropped. That form, and up to two within 0.2 eV of it, were then relaxed with their symmetry held in a large cell of 216 sites at the crystal's own lattice, which chose between them. The resistivity is that of a lone defect in the infinite metal, to all orders in the large cell's self-consistent potential (on 4×4×4 k-points), and is averaged over its equivalent sites and orientations. One at.% is one defect for each 100 of the crystal's atoms. PBEsol, RPBE and LAK take the same structure, scaled to their own volume of the crystal. It's the cold, dilute limit, with no phonons, clusters or Kondo effect, and with no spin–orbit coupling unless that is named.", "our tests": "In our r²SCAN tests on about ten symmetric defects in six good metals, a denser mesh or a smearing of 0.04 eV changed the resistivity by at most 2%, and a cell of half the size by at most 4% (or 5% for one very weak scatterer). On 28 impurities' places, about twice as many fresh starts of the same kinds found nothing lower by more than about 0.01 eV, but other kinds of start often did. The functionals' spread is no bound on the error. Where H, B, C, N, O, F, P, S, Cl or Ar stands for a host atom, it was also searched from farther off that site. That found a lower form or pair at about one site in five, as their records say. Other guests had that search only in a few roomy hosts. About 600 of the searched sites also had a wider search in VASP, which led to a still lower form or pair at about 4% of them, so some of the rest probably have one too.", "lab check": "This method passed its lab check on elemental metals. The main method differed from the measured residual resistivities of 67 solutes and vacancies, in 12 elemental metals, by 30% on average, where our limit for passing is 35%. The 6 vacancies were off by a factor of 1.6 on average (5 too high), and the 12 solutes in cobalt by a factor of 1.6 on average (11 too low). The worst was a magnetic solute, too low by a factor of 4.9 in r²SCAN, but within a quarter in three other functionals. The main method differed from 6 less certain values, among them Ru's only two, by a factor of 2.3 on average. We found no measurement for Rh, Ir or a compound.", "host": {"formula": "NiAl", "structure": "CsCl type", "space group": "Pm-3m (221)", "a, b and c in r²SCAN, Å": [2.864, 2.864, 2.864]}, "defects": [{"defect": "Cu on the Ni site", "the added resistivity in the dilute limit, in µΩ·cm per at.%, as a mean over directions": {"r²SCAN": 0.735, "PBEsol": 0.689, "RPBE": 0.709, "LAK": 0.805}, "the methods' range, as % of their mean": 16, "that resistivity from the small cell, in r²SCAN": {"relaxed": 0.714, "with the host's atoms left on their sites": 0.821}, "the relaxed defect, in r²SCAN": {"nearest atoms' distances from it, Å (and those of their sites in the perfect crystal)": ["8 Al at 2.51 (2.48)", "6 Ni at 2.87 (2.86)"], "largest move of a host atom, Å": 0.03, "swelling of the crystal at a fixed number of sites, Å³, from the stress": 2.0, "Bader charge, e": -1.46, "host atoms' median Bader charges, e": {"Ni": -1.94, "Al": 1.94}}, "search": {"starts": 1}}, {"defect": "Cu on the Al site", "the added resistivity in the dilute limit, in µΩ·cm per at.%, as a mean over directions": {"r²SCAN": 1.49, "PBEsol": 1.43, "RPBE": 1.46, "LAK": 1.58}, "the methods' range, as % of their mean": 10, "that resistivity from the small cell, in r²SCAN": {"relaxed": 1.59, "with the host's atoms left on their sites": 2.11}, "the relaxed defect, in r²SCAN": {"nearest atoms' distances from it, Å (and those of their sites in the perfect crystal)": ["8 Ni at 2.51 (2.48)", "6 Al at 2.82 (2.86)"], "largest move of a host atom, Å": 0.04, "swelling of the crystal at a fixed number of sites, Å³, from the stress": -1.8, "Bader charge, e": -0.11, "host atoms' median Bader charges, e": {"Ni": -1.93, "Al": 1.94}}, "search": {"starts": 1}}], "where it sits": {"about": "Each place's energy over the lowest one's, in eV, with any host atom that it replaces returned to the crystal. Vibrations are left out, and this doesn't say how much dissolves. The energies depend on the host's chemical potentials, and are given at the two outer bounds, where one of its own point defects costs nothing. A compound that forms a second phase first can stop an eV or more short of either. A functional is left out if those defects lack it, or if in it they would form by themselves. A place that is lowest at both bounds is lowest at any composition, and otherwise these don't settle it.", "at the bound that is rich in Ni": {"on the Ni site": {"r²SCAN": 0.79, "PBEsol": 0.75, "RPBE": 0.73}, "on the Al site": {"r²SCAN": 0.0, "PBEsol": 0.0, "RPBE": 0.0}}, "at the bound that is rich in Al": {"on the Ni site": {"r²SCAN": 0.0, "PBEsol": 0.0, "RPBE": 0.0}, "on the Al site": {"r²SCAN": 1.27, "PBEsol": 1.24, "RPBE": 1.08}}, "halfway between those": {"on the Ni site": {"r²SCAN": 0.0, "PBEsol": 0.0, "RPBE": 0.0}, "on the Al site": {"r²SCAN": 0.24, "PBEsol": 0.24, "RPBE": 0.18}}}, "series": ["The resistivity of Cu in place of an atom in conductors for wiring", "The resistivity of foreign atoms on the Ni site of NiAl", "The resistivity of foreign atoms on the Al site of NiAl"], "structures, in r²SCAN": {"crystal": {"primitive vectors, Å": [[2.864, 0.0, 0.0], [0.0, 2.864, 0.0], [0.0, 0.0, 2.864]], "atoms, Å": ["Ni 0 0 0", "Al 1.432 1.432 1.432"], "supercell, in primitive vectors": [[3, 3, 3], [-3, 3, -3], [-3, -3, 3]]}, "Cu on the Ni site": {"place in the crystal, Å": [0.0, 0.0, 0.0], "nearest atoms, from there": ["Cu 0 0 0", "Al 1.45 -1.45 -1.45", "Al -1.45 1.45 1.45", "Al 1.45 1.45 1.45", "Al 1.45 1.45 -1.45", "Al 1.45 -1.45 1.45", "Al -1.45 -1.45 -1.45", "Al -1.45 -1.45 1.45", "Al -1.45 1.45 -1.45", "Ni 2.866 0 0", "Ni -2.866 0 0", "Ni 0 0 2.866", "Ni 0 0 -2.866", "Ni 0 2.866 0", "Ni 0 -2.866 0", "Ni 0 2.865 -2.865", "Ni 0 -2.865 2.865", "Ni 0 -2.865 -2.865", "Ni 2.865 2.865 0", "Ni 2.865 -2.865 0", "Ni 2.865 0 2.865", "Ni 2.865 0 -2.865", "Ni -2.865 0 2.865", "Ni -2.865 2.865 0", "Ni 0 2.865 2.865", "Ni -2.865 -2.865 0", "Ni -2.865 0 -2.865"]}, "Cu on the Al site": {"place in the crystal, Å": [1.432, 1.432, 1.432], "nearest atoms, from there": ["Cu 0 0 0", "Ni 1.45 -1.45 -1.45", "Ni 1.45 1.45 -1.45", "Ni 1.45 -1.45 1.45", "Ni -1.45 -1.45 -1.45", "Ni -1.45 -1.45 1.45", "Ni -1.45 1.45 -1.45", "Ni -1.45 1.45 1.45", "Ni 1.45 1.45 1.45", "Al 2.819 0 0", "Al -2.819 0 0", "Al 0 0 2.819", "Al 0 0 -2.819", "Al 0 2.819 0", "Al 0 -2.819 0", "Al 0 2.867 -2.867", "Al 0 -2.867 2.867", "Al 0 -2.867 -2.867", "Al 2.867 2.867 0", "Al 2.867 -2.867 0", "Al 2.867 0 2.867", "Al 2.867 0 -2.867", "Al -2.867 0 2.867", "Al -2.867 2.867 0", "Al 0 2.867 2.867", "Al -2.867 -2.867 0", "Al -2.867 0 -2.867"]}}, "run_times": ["r²SCAN relaxation of the perfect crystal in our DFT code (2 atoms): 6 s on 8 vCPUs (AMD EPYC).", "r²SCAN relaxations from several starts, without symmetry, in our DFT code, 2 runs (64 atoms): 437 to 609 s each on 16 vCPUs (AMD EPYC).", "r²SCAN search for lower electronic states in our DFT code, 2 runs (64 atoms): 290 to 433 s each on 16 vCPUs (AMD EPYC).", "PBEsol stresses of the perfect crystal, for its volume, in our DFT code (2 atoms): 8 s on 8 vCPUs (AMD EPYC).", "PBEsol search for lower electronic states in our DFT code, 2 runs (64 atoms): 91 to 130 s each on 16 vCPUs (AMD EPYC).", "RPBE stresses of the perfect crystal, for its volume, in our DFT code (2 atoms): 9 s on 8 vCPUs (AMD EPYC).", "RPBE search for lower electronic states in our DFT code, 2 runs (64 atoms): 99 to 115 s each on 16 vCPUs (AMD EPYC).", "r²SCAN relaxation in our DFT code, 2 runs (216 atoms): 77 to 94 s each on 16 vCPUs (AMD EPYC).", "r²SCAN residual resistivity in our DFT code, 6 runs (64 to 216 atoms): 38 to 315 s each on 16 vCPUs (AMD EPYC).", "PBEsol residual resistivity in our DFT code, 2 runs (216 atoms): 245 to 281 s each on 16 vCPUs (AMD EPYC).", "RPBE residual resistivity in our DFT code, 2 runs (216 atoms): 222 to 237 s each on 16 vCPUs (AMD EPYC).", "LAK stresses of the perfect crystal, for its volume, in our DFT code (2 atoms): 10 s on 8 vCPUs (AMD EPYC).", "LAK residual resistivity in our DFT code, 2 runs (216 atoms): 302 to 387 s each on 16 vCPUs (AMD EPYC).", "r²SCAN single point on the perfect supercell in our DFT code, 2 runs (64 to 216 atoms): 8 to 26 s each on 16 vCPUs (AMD EPYC).", "PBEsol single point on the perfect supercell in our DFT code (216 atoms): 20 s on 16 vCPUs (AMD EPYC).", "RPBE single point on the perfect supercell in our DFT code (216 atoms): 25 s on 16 vCPUs (AMD EPYC).", "r²SCAN stresses of the perfect crystal, for its volume, in our DFT code (2 atoms): 9 s on 8 vCPUs (AMD EPYC)."]}